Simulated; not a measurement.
{"material": "Au(001) on MoN(10−11) (δ-MoN structure)", "family": "metal films on conducting carbides and nitrides", "design": {"metal": "Au(001)", "substrate": "MoN(10-11)"}, "interface": "Au(001) on MoN(10−11) (δ-MoN structure)", "metal_structure": "fcc", "model": "A clean film on a clean face, at 0 K. It is strained to a common cell with at least six of its atoms to a layer, and never to a smaller one or a multiple of that, even where the two lattices match, so it usually meets the face at many different sites. The work of adhesion is the work to part them, or twice the metal's surface energy if that is less. The contact angle follows from it by the Young–Dupré equation.", "method": "r²SCAN+rVV10 with PAW at 450 eV, in the DFT code. The learned potential PET-MAD searched for the face's reconstruction and the film's placing, and DFT relaxed the lowest that it found, with the ceramic's lower half held and the film's outer layers rigid. There is no dipole correction. Each material's crystal and surface energy, and an insulator's band edges, were calculated once beforehand, and aren't among this design's timed runs.", "check_against_measurements": {"summary": "The work of adhesion was compared with published wetting, mostly read at second hand (Samsonov 1980, Xiao 1996, Nicholas 1998, Frage 2002, and others). Nearly all is of liquid drops, whose works were divided by 0.78, the median ratio of the liquids' measured tensions to the calculated surface energies. Only six pairs on these crystals were scored, too few for a verdict. Changes between Ag, Cu, Co and Ni on TiN were 0.89 J/m² off, against 1.68 for predicting none. The one change of substrate was 2.7 J/m² off, against a single doubtful angle for Co on ZrN, so the least change is supported only for a change of metal. On TiN and TiC, Ag, Cu, Co and Sn came out 0.5 to 1.2 J/m² too high. Pairs that reacted in the laboratory or were disputed were left out, though some are allowed here, such as Co on TiC. The angle was not scored, and the height is unchecked. Those six are all on the rock salt structure. Two that were found later, Cu on Mo₂C and Ag on Ti₂SnC, were missed by 0.1 and 0.2 J/m². The second was calculated to wet fully, so its value is just twice silver's surface energy. The other structures are unchecked, as are films of Sb, Bi and compounds.", "properties": {"work of adhesion": {"bar": "missed, with an error in a change of 1.30 J/m² where at most 0.45 was allowed, on 4 independent changes where 8 were needed", "least_change_taken_as_resolved": "1.5 J/m²"}}}, "work_of_adhesion_J_per_m2": 2.41, "work_to_part_J_per_m2": 2.41, "work_to_part_before_sides_relax_J_per_m2": 2.58, "work_to_part_by_PET_MAD_J_per_m2": 1.76, "given_back_as_sides_relax_J_per_m2": {"film": 0.07, "ceramic": 0.11}, "contact_angle_degrees": 43, "metal_surface_energy_J_per_m2": 1.39, "ceramic_surface_energy_mean_of_both_faces_J_per_m2": 2.66, "first_layer_above_highest_ceramic_atom_angstrom": 2.15, "first_layer_to_nearest_ceramic_atom": {"Au–N": {"least_angstrom": 2.65, "mean_angstrom": 3.08, "film_atoms": 10, "film_atoms_near_the_least": 2, "near_means_within_angstrom": 0.35}, "Au–Mo": {"least_angstrom": 2.75, "mean_angstrom": 2.86, "film_atoms": 10, "film_atoms_near_the_least": 9, "near_means_within_angstrom": 0.35}}, "in_the_top_angstrom_of_a_cell_of_the_bare_face": "4 N and 4 Mo", "area_angstrom2": 85.9, "film_principal_strains": [0.0348, -0.013], "angle_as_laid_between_film_shortest_in_plane_bond_and_face_shortest_repeat_degrees": 0.0, "k_mesh": [5, 2, 1], "crystals": ["MoN is indexed in P63mc, with a = 5.723 Å, c = 5.630 Å, as DFT relaxed it. It started from the Crystallography Open Database's entry 1532798, which PET-MAD relaxed first."], "structure_relaxed_by_PET_MAD": {"cell_angstrom": [[-2.04, 5.347, 0.0], [-14.016, -5.347, 0.0], [0.0, 0.0, 29.373]], "elements": ["N", "N", "N", "N", "Mo", "Mo", "Mo", "Mo", "Mo", "Mo", "Mo", "Mo", "N", "N", "N", "N", "N", "N", "N", "N", "Mo", "Mo", "Mo", "Mo", "Mo", "Mo", "Mo", "Mo", "N", "N", "N", "N", "N", "N", "N", "N", "Mo", "Mo", "Mo", "Mo", "Mo", "Mo", "Mo", "Mo", "N", "N", "N", "N", "N", "N", "N", "N", "Mo", "Mo", "Mo", "Mo", "Mo", "Mo", "Mo", "Mo", "N", "N", "N", "N", "N", "N", "N", "N", "Mo", "Mo", "Mo", "Mo", "Mo", "Mo", "Mo", "Mo", "N", "N", "N", "N", "N", "N", "N", "N", "Mo", "Mo", "Mo", "Mo", "Mo", "Mo", "Mo", "Mo", "N", "N", "N", "N", "Au", "Au", "Au", "Au", "Au", "Au", "Au", "Au", "Au", "Au", "Au", "Au", "Au", "Au", "Au", "Au", "Au", "Au", "Au", "Au", "Au", "Au", "Au", "Au", "Au", "Au", "Au", "Au", "Au", "Au", "Au", "Au", "Au", "Au", "Au", "Au", "Au", "Au", "Au", "Au"], "positions_angstrom": [[-5.031, 4.206, 5.5], [-11.019, -1.142, 5.5], [-4.025, 1.526, 5.52], [-12.053, 1.526, 5.52], [-1.941, 2.321, 5.948], [-9.969, 2.321, 5.948], [-4.831, -0.323, 5.96], [-12.859, -0.323, 5.96], [-5.856, 2.369, 5.959], [-11.844, -2.978, 5.959], [-2.977, 4.99, 5.964], [-8.965, -0.358, 5.964], [-6.966, 0.403, 6.04], [-14.994, 0.403, 6.04], [-5.957, -2.271, 6.036], [-13.986, -2.271, 6.036], [-1.997, 0.79, 7.403], [-10.025, 0.79, 7.403], [-3.0, 3.429, 7.4], [-8.989, -1.918, 7.4], [-5.073, 4.184, 7.582], [-11.061, -1.164, 7.582], [-7.022, -1.127, 7.509], [-15.05, -1.127, 7.509], [-8.029, 1.51, 7.502], [-14.017, -3.837, 7.502], [-4.049, 1.525, 7.6], [-10.037, -3.823, 7.6], [-6.006, 2.297, 8.037], [-11.995, -3.05, 8.037], [-4.983, -0.368, 8.037], [-13.012, -0.368, 8.037], [-8.805, 2.761, 9.15], [-14.794, -2.587, 9.15], [-7.881, 0.061, 9.165], [-13.87, -5.287, 9.165], [-5.819, 0.828, 9.644], [-13.848, 0.828, 9.644], [-2.784, 3.406, 9.602], [-8.772, -1.941, 9.602], [-1.848, 0.952, 9.602], [-9.876, 0.952, 9.602], [-4.758, -1.815, 9.653], [-12.786, -1.815, 9.653], [-2.736, -1.044, 9.768], [-10.764, -1.044, 9.768], [-3.882, 1.582, 9.885], [-9.87, -3.766, 9.885], [-5.91, -0.732, 11.137], [-13.932, -0.73, 11.115], [-6.907, 1.963, 11.126], [-12.897, -3.386, 11.108], [-8.959, 2.67, 11.321], [-14.956, -2.667, 11.309], [-4.935, 2.778, 11.312], [-10.916, -2.569, 11.293], [-3.876, -0.016, 11.309], [-11.9, -0.012, 11.295], [-7.98, 0.063, 11.299], [-13.968, -5.305, 11.288], [-1.909, 0.802, 11.786], [-9.942, 0.802, 11.798], [-2.907, 3.485, 11.783], [-8.888, -1.858, 11.786], [-4.696, 1.267, 12.908], [-10.685, -4.076, 12.882], [-5.754, 3.932, 12.959], [-11.734, -1.417, 12.932], [-3.709, 4.699, 13.486], [-9.708, -0.652, 13.494], [-6.686, 1.998, 13.364], [-12.67, -3.338, 13.309], [-5.706, -0.599, 13.357], [-13.713, -0.601, 13.311], [-2.688, 2.039, 13.485], [-8.687, -3.31, 13.49], [-8.736, 2.787, 13.561], [-14.724, -2.558, 13.529], [-7.744, 0.113, 13.575], [-13.723, -5.237, 13.537], [-3.782, 3.152, 14.867], [-9.799, -2.207, 14.877], [-2.743, 0.483, 14.881], [-10.812, 0.469, 14.866], [-4.844, 1.172, 15.065], [-12.913, 1.199, 15.038], [-0.72, 1.263, 15.046], [-8.807, 1.246, 15.094], [-1.737, 3.922, 15.048], [-7.781, -1.451, 15.095], [-5.906, 3.914, 15.07], [-11.905, -1.483, 15.043], [-5.743, -0.662, 15.412], [-13.754, -0.656, 15.375], [-6.713, 2.033, 15.408], [-12.738, -3.329, 15.375], [-18.852, -1.096, 17.684], [-16.245, -0.076, 17.455], [-12.762, 1.223, 17.79], [-10.054, 2.282, 17.445], [-21.48, -2.087, 17.763], [-19.872, 1.575, 17.685], [-17.265, 2.598, 17.459], [-13.783, 3.898, 17.797], [-11.075, 4.956, 17.443], [-22.501, 0.59, 17.754], [-20.582, -0.222, 19.808], [-17.75, 0.87, 19.75], [-15.013, 1.889, 19.582], [-12.067, 3.018, 19.815], [-9.392, 4.055, 19.757], [-19.56, -2.896, 19.806], [-16.732, -1.805, 19.748], [-13.994, -0.785, 19.583], [-11.048, 0.347, 19.815], [-8.372, 1.38, 19.758], [-18.643, -1.017, 21.823], [-15.84, 0.052, 21.823], [-13.037, 1.122, 21.823], [-10.234, 2.191, 21.823], [-21.447, -2.087, 21.823], [-19.663, 1.656, 21.823], [-16.86, 2.726, 21.823], [-14.057, 3.795, 21.823], [-11.254, 4.865, 21.823], [-22.467, 0.587, 21.823], [-20.555, -0.215, 23.873], [-17.752, 0.854, 23.873], [-14.948, 1.924, 23.873], [-12.145, 2.993, 23.873], [-9.342, 4.063, 23.873], [-19.535, -2.889, 23.873], [-16.732, -1.819, 23.873], [-13.928, -0.75, 23.873], [-11.125, 0.32, 23.873], [-8.322, 1.389, 23.873]]}, "structure_relaxed_by_DFT": {"cell_angstrom": [[-2.04, 5.347, 0.0], [-14.016, -5.347, 0.0], [0.0, 0.0, 29.373]], "elements": ["N", "N", "N", "N", "Mo", "Mo", "Mo", "Mo", "Mo", "Mo", "Mo", "Mo", "N", "N", "N", "N", "N", "N", "N", "N", "Mo", "Mo", "Mo", "Mo", "Mo", "Mo", "Mo", "Mo", "N", "N", "N", "N", "N", "N", "N", "N", "Mo", "Mo", "Mo", "Mo", "Mo", "Mo", "Mo", "Mo", "N", "N", "N", "N", "N", "N", "N", "N", "Mo", "Mo", "Mo", "Mo", "Mo", "Mo", "Mo", "Mo", "N", "N", "N", "N", "N", "N", "N", "N", "Mo", "Mo", "Mo", "Mo", "Mo", "Mo", "Mo", "Mo", "N", "N", "N", "N", "N", "N", "N", "N", "Mo", "Mo", "Mo", "Mo", "Mo", "Mo", "Mo", "Mo", "N", "N", "N", "N", "Au", "Au", "Au", "Au", "Au", "Au", "Au", "Au", "Au", "Au", "Au", "Au", "Au", "Au", "Au", "Au", "Au", "Au", "Au", "Au", "Au", "Au", "Au", "Au", "Au", "Au", "Au", "Au", "Au", "Au", "Au", "Au", "Au", "Au", "Au", "Au", "Au", "Au", "Au", "Au"], "positions_angstrom": [[-5.031, 4.206, 5.5], [-11.019, -1.142, 5.5], [-4.025, 1.526, 5.52], [-12.053, 1.526, 5.52], [-1.941, 2.321, 5.948], [-9.969, 2.321, 5.948], [-4.831, -0.323, 5.96], [-12.859, -0.323, 5.96], [-5.856, 2.369, 5.959], [-11.844, -2.978, 5.959], [-2.977, 4.99, 5.964], [-8.965, -0.358, 5.964], [-6.966, 0.403, 6.04], [-14.994, 0.403, 6.04], [-5.957, -2.271, 6.036], [-13.986, -2.271, 6.036], [-1.997, 0.79, 7.403], [-10.025, 0.79, 7.403], [-3.0, 3.429, 7.4], [-8.989, -1.918, 7.4], [-5.073, 4.184, 7.582], [-11.061, -1.164, 7.582], [-7.022, -1.127, 7.509], [-15.05, -1.127, 7.509], [-8.029, 1.51, 7.502], [-14.017, -3.837, 7.502], [-4.049, 1.525, 7.6], [-10.037, -3.823, 7.6], [-6.006, 2.297, 8.037], [-11.995, -3.05, 8.037], [-4.983, -0.368, 8.037], [-13.012, -0.368, 8.037], [-8.805, 2.761, 9.15], [-14.794, -2.587, 9.15], [-7.881, 0.061, 9.165], [-13.87, -5.287, 9.165], [-5.819, 0.828, 9.644], [-13.848, 0.828, 9.644], [-2.784, 3.406, 9.602], [-8.772, -1.941, 9.602], [-1.848, 0.952, 9.602], [-9.876, 0.952, 9.602], [-4.758, -1.815, 9.653], [-12.786, -1.815, 9.653], [-2.736, -1.044, 9.768], [-10.764, -1.044, 9.768], [-3.882, 1.582, 9.885], [-9.87, -3.766, 9.885], [-5.908, -0.739, 11.12], [-13.937, -0.74, 11.104], [-6.888, 1.972, 11.126], [-12.879, -3.376, 11.111], [-8.918, 2.644, 11.321], [-14.907, -2.704, 11.315], [-4.936, 2.791, 11.32], [-10.921, -2.562, 11.306], [-3.878, -0.026, 11.313], [-11.909, -0.021, 11.301], [-7.958, 0.087, 11.304], [-13.948, -5.261, 11.299], [-1.906, 0.804, 11.783], [-9.934, 0.803, 11.783], [-2.861, 3.489, 11.772], [-8.85, -1.858, 11.772], [-4.7, 1.265, 12.874], [-10.692, -4.084, 12.852], [-5.768, 3.92, 12.941], [-11.753, -1.428, 12.918], [-3.686, 4.706, 13.448], [-9.679, -0.642, 13.454], [-6.674, 1.971, 13.346], [-12.659, -3.368, 13.317], [-5.703, -0.578, 13.343], [-13.721, -0.584, 13.316], [-2.658, 2.039, 13.471], [-8.653, -3.311, 13.471], [-8.713, 2.783, 13.541], [-14.7, -2.564, 13.527], [-7.732, 0.114, 13.526], [-13.718, -5.234, 13.513], [-3.769, 3.152, 14.803], [-9.784, -2.206, 14.801], [-2.742, 0.47, 14.807], [-10.801, 0.46, 14.802], [-4.868, 1.188, 15.021], [-12.924, 1.186, 15.012], [-0.714, 1.266, 15.049], [-8.808, 1.239, 15.07], [-1.72, 3.912, 15.041], [-7.776, -1.458, 15.063], [-5.889, 3.876, 15.014], [-11.898, -1.488, 14.997], [-5.713, -0.657, 15.409], [-13.738, -0.657, 15.374], [-6.72, 2.017, 15.411], [-12.717, -3.333, 15.377], [-18.72, -1.044, 17.547], [-16.09, -0.029, 17.448], [-12.842, 1.2, 17.756], [-10.044, 2.281, 17.391], [-21.392, -2.073, 17.67], [-19.753, 1.623, 17.552], [-17.125, 2.642, 17.452], [-13.854, 3.877, 17.759], [-11.074, 4.949, 17.389], [-22.429, 0.596, 17.652], [-20.499, -0.194, 19.642], [-17.721, 0.872, 19.639], [-14.998, 1.91, 19.523], [-11.982, 3.057, 19.654], [-9.3, 4.081, 19.625], [-19.479, -2.87, 19.642], [-16.702, -1.801, 19.639], [-13.976, -0.765, 19.527], [-10.963, 0.386, 19.654], [-8.28, 1.404, 19.624], [-18.581, -0.991, 21.639], [-15.778, 0.078, 21.639], [-12.974, 1.148, 21.639], [-10.171, 2.217, 21.639], [-21.384, -2.061, 21.639], [-19.601, 1.682, 21.639], [-16.798, 2.752, 21.639], [-13.994, 3.821, 21.639], [-11.191, 4.891, 21.639], [-22.404, 0.613, 21.639], [-20.493, -0.189, 23.689], [-17.689, 0.88, 23.689], [-14.886, 1.95, 23.689], [-12.083, 3.019, 23.689], [-9.28, 4.089, 23.689], [-19.473, -2.863, 23.689], [-16.669, -1.793, 23.689], [-13.866, -0.724, 23.689], [-11.063, 0.346, 23.689], [-8.26, 1.415, 23.689]]}, "run_times": ["search of a film's placings with PET-MAD (136 atoms): 81 s on 16 vCPUs (Intel Xeon).", "r²SCAN+rVV10 relaxation of a slab, 5 runs (40 to 136 atoms): 101 to 970 s each on 16 vCPUs (AMD EPYC, Intel Xeon)."]}